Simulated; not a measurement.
{"material": "amorphous Al₄₀Si₄₀Ca₂₀ oxynitride with 28% N", "nominal_atomic_percent": {"Al": 16.64, "Ca": 8.32, "N": 16.35, "O": 42.04, "Si": 16.64}, "how_its_cells_were_made": "The learned potential PET-MAD-S 1.6 cooled 6 melts of about 101 atoms (starting temperature 3600 to 4100 K) at 80 to 90 K/ps, with its pressure corrected to DFT's, to 45% of their starting temperature, and then to 300 K in a few ps. VASP, in r²SCAN+rVV10 without spin, then relaxed each glass's atoms and volume at 0 K. Springs kept the hot anions from pairing. So fast a quench leaves more disorder than a real glass has, and the composition may really crystallise or unmix.", "cell": "Number 2 of 6. One cell's values scatter about the glass's.", "atoms_in_the_cell": {"Al": 16, "Ca": 8, "N": 16, "O": 42, "Si": 17}, "structure": {"method": "A learned potential's quench, last relaxed in r²SCAN+rVV10 by our DFT code.", "cubic_cell_side_angstrom": 10.773, "positions_angstrom": {"Al": [[4.61, 9.99, 9.43], [7.38, 0.97, 9.28], [5.23, 2.08, 0.35], [1.99, 7.69, 4.66], [0.21, 4.03, 5.5], [4.22, 8.15, 0.76], [3.23, 5.76, 6.17], [2.8, 1.8, 10.04], [8.3, 4.43, 5.51], [9.82, 4.68, 8.25], [10.67, 5.56, 1.69], [2.01, 4.01, 3.73], [0.32, 3.42, 10.08], [2.26, 6.24, 1.38], [3.55, 7.89, 7.84], [3.5, 10.4, 4.53]], "Ca": [[7.22, 9.23, 2.74], [6.44, 0.89, 5.81], [4.77, 5.18, 10.74], [8.06, 3.75, 0.47], [5.41, 3.14, 8.15], [9.8, 7.65, 10.29], [10.77, 2.27, 2.13], [0.9, 9.1, 2.29]], "N": [[7.66, 1.69, 7.64], [0.49, 7.38, 3.79], [5.77, 7.71, 3.99], [7.5, 5.93, 6.29], [5.74, 2.45, 2.08], [7.12, 3.34, 4.59], [2.05, 7.54, 6.49], [4.0, 6.69, 1.8], [9.6, 3.61, 6.7], [4.92, 4.67, 6.2], [4.14, 0.55, 10.74], [6.03, 5.41, 8.6], [4.91, 7.32, 6.72], [3.86, 0.52, 2.92], [7.22, 8.7, 6.5], [0.78, 4.58, 8.76]], "O": [[9.78, 5.27, 4.84], [8.53, 0.7, 10.57], [4.69, 2.52, 4.6], [4.04, 3.1, 10.23], [1.92, 4.63, 5.5], [9.84, 7.35, 6.91], [6.55, 2.31, 10.06], [3.08, 3.12, 2.71], [8.79, 9.77, 8.34], [3.14, 5.98, 8.08], [10.35, 1.09, 7.87], [6.36, 10.17, 8.94], [0.57, 3.05, 4.12], [4.29, 8.21, 9.74], [8.85, 9.06, 0.98], [2.87, 9.3, 1.13], [3.56, 9.76, 7.98], [6.97, 5.8, 0.24], [7.2, 0.68, 3.65], [8.68, 7.68, 4.52], [0.49, 9.47, 7.51], [10.62, 10.02, 10.01], [0.92, 7.24, 8.83], [9.23, 6.09, 2.47], [0.67, 7.0, 0.95], [2.72, 0.49, 5.83], [5.0, 9.85, 5.39], [9.48, 3.1, 9.21], [5.34, 9.42, 1.34], [2.53, 9.13, 3.93], [1.3, 2.21, 0.03], [8.82, 5.75, 9.19], [1.45, 5.06, 2.42], [2.42, 1.31, 8.42], [8.52, 2.65, 2.31], [10.31, 4.2, 0.69], [4.8, 1.17, 7.41], [10.47, 0.17, 1.71], [5.22, 5.0, 3.51], [2.56, 5.73, 10.5], [3.33, 6.45, 4.42], [7.39, 7.79, 9.18]], "Si": [[0.62, 7.86, 7.29], [3.31, 0.55, 7.3], [7.24, 6.15, 9.47], [9.55, 10.45, 0.51], [4.01, 10.44, 1.48], [7.22, 2.22, 3.13], [8.34, 7.41, 6.09], [5.52, 3.97, 4.75], [1.83, 5.82, 9.06], [9.2, 2.25, 7.74], [4.68, 6.56, 3.42], [5.65, 8.36, 5.54], [4.32, 2.15, 3.04], [9.81, 6.67, 3.88], [5.89, 5.88, 6.98], [10.31, 10.36, 8.44], [7.35, 9.05, 8.18]]}}, "density": {"method": "The volume that VASP's r²SCAN+rVV10 gave after the learned potential's quench.", "known_error": "It was 4% from the measured density (root mean square) in 45 oxide glasses and dense films.", "g_per_cm3": 2.82}, "thermal_conductivity": {"method": "Calculated by the harmonic theory of Allen and Feldman, in r²SCAN+rVV10 without spin, by our plane-wave PAW DFT code. That relaxed the cell's atoms again at its volume, to 0.003 eV/Å, and found its force constants by perturbation theory, at 500 eV and Γ. They were interpolated to 4×4×4 wavevectors, with the long-ranged forces of the Born charges. A mode's diffusivity sums its couplings to the others by the heat flux, and we gave that sum's delta function a Gaussian's standard deviation of 1.5 meV, which is four spacings of the lower half of the modes. The modes have Bose–Einstein statistics, and the structure is frozen at every temperature. Anharmonicity, the long free paths of sound waves, any electrons' heat and a film's interfaces are left out.", "known_error": "It usually reads low, and it failed its check on films. For about 55 bulk oxide glasses at room temperature, it gave a median 0.8 of the measured value, and 0.65 to 1.1 for eight in ten. About a quarter of those were measured as diffusivities, which we multiplied by our own heat capacities. For 19 oxide and nitride films the median was 0.8 too, but that range was 0.5 to 1.6, and it predicted the changes between one laboratory's films no better than assuming none. In–Zn and In–Ga–Zn oxides read 0.45 to 0.75, and no oxide of Hf or Zr could be checked. Other temperatures are nearly unchecked, and the cold values can be much lower still, as Si₃N₄'s was at 100 K.", "at_300_k_w_per_m_k": 0.962, "along_x_y_and_z_at_300_k_w_per_m_k": [0.93, 0.994, 0.961], "by_temperature_w_per_m_k": {"100 K": 0.435, "150 K": 0.639, "200 K": 0.783, "250 K": 0.886, "300 K": 0.962, "400 K": 1.06, "500 K": 1.12, "600 K": 1.16}}, "dielectric_response": {"method": "Perturbation theory in r²SCAN+rVV10 by our DFT code, on a shifted 2×2×2 mesh, with the ions' part from the harmonic modes at Γ. One soft mode can dominate that part in a cell.", "known_error": "These weren't themselves checked against measurements. In 356 oxide cells both constants were a median 2% above those of a method in VASP, whose static constant erred by about 25% against measured oxides. That one was 1.6 to 1.8 times too high for five of nine films with much La or Zr, and only 0.4 to 0.6 of the four highest measured constants, those of Nb₂O₅, SrTa₂O₆, LaLuO₃ and a bismuth borate.", "electronic_dielectric_constant": 2.97, "static_dielectric_constant": 7.83, "mean_born_charges_e": {"Al": 2.62, "Ca": 2.38, "N": -2.18, "O": -1.86, "Si": 3.06}}, "run_times": ["r²SCAN+rVV10 relaxation, perturbation theory with a field and Allen–Feldman sums in our DFT code (99 atoms): 394 s on 16 vCPUs (AMD EPYC)."]}